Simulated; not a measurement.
{"material": "amorphous Hf₀.₆Si₀.₄O₂ on InP", "family": "amorphous insulators on silicon, germanium and other cubic channels", "design": {"channel": "InP", "host": "Hf", "guest": "Si", "share": 0.4, "nitrogen": 0}, "what": "one periodic stack of amorphous Hf₀.₆Si₀.₄O₂ and InP(001), with two interfaces", "formula": "Hf30In48O112P40Si20", "method": "A stack is periodic, with two abrupt interfaces on InP(001), and has no native oxide, interlayer, hydrogen or fixed charge. Both of the channel's faces end in In. The insulator has just enough extra anions to take the electrons of the faces' cut bonds. The insulator was melted and quenched between the faces by the learned potential PET-MAD, with every mass set to 25 u, under restraints that keep the channel whole, its back bonds free of anions, the anions apart and the film unpolarised. Then r²SCAN relaxed it for up to about eight steps at one k-point, with the channel's inner planes held, and lined up the two sides by the potentials at their atoms. The insulator's edges are medians over 6 cells of the glass alone, which PET-MAD quenched and r²SCAN relaxed. They are from PBE0 with 1/ε∞ of exact exchange, in one snapshot of PET-MAD's zero-point and 300 K vibrations. The channel's edges are HSE06's at r²SCAN's lattice, with the valence edge raised as spin–orbit coupling raises r²SCAN's. The code is our DFT code, but for the channel's lattice and spin–orbit shift and the glass's ε∞, which are VASP's.", "check_against_measurements": {"summary": "This method failed its check, against internal photoemission from one group on 12 channels and photoemission from seven groups on silicon. Between channels, a change in the insulator's conduction edge over the channel's valence edge was 0.68 eV off (root mean square), where 0.5 was allowed and predicting no change gives 0.70. A change of insulator was 0.69 eV off for electrons, against 0.64, and 0.87 for holes, against 0.92. Without silica, both were about twice as far off as predicting no change. Against internal photoemission, the conduction edges of insulators other than silica lay 0.5 eV too low on silicon, on average, and 0.5 eV too high on germanium. Barriers for holes were 0.7 eV too high on average, and Al₂O₃'s and HfO₂'s on silicon 0.9 to 2.3 eV too high. Nine of the alloy channels weren't compared, SiGe among them. The channel's gap, which the barrier for electrons subtracts, is unchecked, as are the density, the permittivity and the bonds.", "properties": {}}, "caveats": ["The potential feels no long-range field, and it sets where the ions near the interface end up, and so the interface's dipole. Melting eight pairs again in r²SCAN moved their mean barriers by up to 0.7 eV, and the standard errors leave that out.", "A stack has a gap if r²SCAN gives it over 0.3 eV at its one k-point. The others are averaged in, and the mean is unsound if they are the majority.", "By our own rule, a cell is partly crystallised if its cations' strongest Bragg peak is over half a perfect crystal's. Glassy ones have 0.15 to 0.4 of it, and some lie between.", "The hybrid's gaps of these glasses can miss those of real films by about 2 eV either way. Silica's is 9.9 eV against a measured 8.9 (Afanas'ev and Stesmans, 2000)."], "this_stack": {"electron_barrier_ev": 3.247, "hole_barrier_ev": 2.801, "r2scan_gap_at_one_k_point_ev": 1.809}, "mean_of_all_stacks": {"electron_barrier_ev": 3.292, "hole_barrier_ev": 2.752, "percent_with_a_gap": 100.0}, "partly_crystallised": false, "strongest_bragg_peak_of_the_cations": 0.183, "mean_atom_of_the_channel_faces": {"bonds_to_insulator_anions": 2.312, "bonds_to_insulator_cations": 0.188, "bonds_along_the_face": 0.0, "share_with_under_four_bonds": 0.0}, "largest_force_left_ev_angstrom": 0.055, "quench_ps": 13.8, "structure_from_learned_potential": {"lattice_angstrom": [[11.81, 0.0, 0.0], [0.0, 11.81, 0.0], [0.0, 0.0, 33.689]], "sites_fractional": [["In", 0.0139, 0.01, 0.4586], ["In", 0.26, 0.2547, 0.4213], ["In", 0.9638, 0.4665, 0.4349], ["In", 0.2721, 0.7914, 0.4339], ["In", 0.5199, 0.0196, 0.4465], ["In", 0.7422, 0.2391, 0.4318], ["In", 0.4727, 0.4813, 0.4366], ["In", 0.7737, 0.7735, 0.4343], ["P", 0.1138, 0.3777, 0.3883], ["P", 0.394, 0.121, 0.392], ["P", 0.1188, 0.8926, 0.3971], ["P", 0.3741, 0.6338, 0.396], ["P", 0.6186, 0.3758, 0.3935], ["P", 0.8859, 0.1133, 0.3982], ["P", 0.6277, 0.8863, 0.3976], ["P", 0.8746, 0.6223, 0.3943], ["In", 0.9929, 0.2413, 0.3496], ["In", 0.2513, 0.0009, 0.351], ["In", 0.0065, 0.7548, 0.3521], ["In", 0.2499, 0.506, 0.3504], ["In", 0.5035, 0.2526, 0.3479], ["In", 0.7554, 0.0036, 0.3513], ["In", 0.5048, 0.7547, 0.3518], ["In", 0.747, 0.4998, 0.3501], ["P", 0.125, 0.125, 0.3067], ["P", 0.375, 0.375, 0.3067], ["P", 0.125, 0.625, 0.3067], ["P", 0.375, 0.875, 0.3067], ["P", 0.625, 0.125, 0.3067], ["P", 0.875, 0.375, 0.3067], ["P", 0.625, 0.625, 0.3067], ["P", 0.875, 0.875, 0.3067], ["In", 0.0, 0.0, 0.2629], ["In", 0.25, 0.25, 0.2629], ["In", 0.0, 0.5, 0.2629], ["In", 0.25, 0.75, 0.2629], ["In", 0.5, 0.0, 0.2629], ["In", 0.75, 0.25, 0.2629], ["In", 0.5, 0.5, 0.2629], ["In", 0.75, 0.75, 0.2629], ["P", 0.125, 0.375, 0.2191], ["P", 0.375, 0.125, 0.2191], ["P", 0.125, 0.875, 0.2191], ["P", 0.375, 0.625, 0.2191], ["P", 0.625, 0.375, 0.2191], ["P", 0.875, 0.125, 0.2191], ["P", 0.625, 0.875, 0.2191], ["P", 0.875, 0.625, 0.2191], ["In", 0.0, 0.25, 0.1753], ["In", 0.25, 0.0, 0.1753], ["In", 0.0, 0.75, 0.1753], ["In", 0.25, 0.5, 0.1753], ["In", 0.5, 0.25, 0.1753], ["In", 0.75, 0.0, 0.1753], ["In", 0.5, 0.75, 0.1753], ["In", 0.75, 0.5, 0.1753], ["P", 0.125, 0.125, 0.1315], ["P", 0.375, 0.375, 0.1315], ["P", 0.125, 0.625, 0.1315], ["P", 0.375, 0.875, 0.1315], ["P", 0.625, 0.125, 0.1315], ["P", 0.875, 0.375, 0.1315], ["P", 0.625, 0.625, 0.1315], ["P", 0.875, 0.875, 0.1315], ["In", 0.9994, 1.0, 0.0868], ["In", 0.2538, 0.2491, 0.0873], ["In", 0.0041, 0.4958, 0.0848], ["In", 0.2502, 0.7501, 0.0896], ["In", 0.5046, 0.9964, 0.0871], ["In", 0.7599, 0.2398, 0.0877], ["In", 0.5, 0.4993, 0.0848], ["In", 0.7519, 0.7483, 0.0864], ["P", 0.1234, 0.3551, 0.0409], ["P", 0.3909, 0.1342, 0.0435], ["P", 0.129, 0.8714, 0.0438], ["P", 0.3667, 0.6303, 0.0441], ["P", 0.6431, 0.3742, 0.0465], ["P", 0.8659, 0.1023, 0.0398], ["P", 0.6191, 0.8643, 0.0414], ["P", 0.8859, 0.6354, 0.041], ["In", 0.9732, 0.2401, 0.9971], ["In", 0.273, 0.9914, 0.0093], ["In", 0.0316, 0.7408, 0.9932], ["In", 0.2464, 0.4933, 0.0019], ["In", 0.5421, 0.2368, 1.0], ["In", 0.7255, 0.9799, 0.9894], ["In", 0.4786, 0.758, 0.997], ["In", 0.774, 0.4878, 0.0012], ["O", 0.266, 0.301, 0.5435], ["Si", 0.6266, 0.4321, 0.7927], ["O", 0.3863, 0.8949, 0.9744], ["Hf", 0.969, 0.4877, 0.93], ["O", 0.4936, 0.8691, 0.9026], ["O", 0.85, 0.5461, 0.7174], ["O", 0.1117, 0.5866, 0.9715], ["O", 0.7632, 0.8219, 0.6013], ["O", 0.764, 0.2287, 0.5521], ["O", 0.1837, 0.0132, 0.7213], ["O", 0.8267, 0.9455, 0.8101], ["O", 0.7754, 0.3439, 0.6754], ["O", 0.5255, 0.1995, 0.5698], ["O", 0.8351, 0.6138, 0.5979], ["Si", 0.8738, 0.4222, 0.6986], ["O", 0.489, 0.0213, 0.5097], ["Hf", 0.7555, 0.7924, 0.8058], ["Hf", 0.7763, 0.1896, 0.7086], ["O", 0.1076, 0.441, 0.8983], ["O", 0.7627, 0.8409, 0.9524], ["O", 0.7141, 0.6996, 0.663], ["Hf", 0.3012, 0.6806, 0.5375], ["O", 0.2517, 0.7833, 0.4956], ["O", 0.9672, 0.6908, 0.5199], ["Si", 0.9878, 0.0959, 0.6194], ["O", 0.1713, 0.3736, 0.6551], ["Si", 0.5492, 0.2346, 0.904], ["Si", 0.774, 0.5173, 0.5706], ["O", 0.9063, 0.2088, 0.6245], ["O", 0.6074, 0.5126, 0.7552], ["Si", 0.8506, 0.5243, 0.8255], ["O", 0.4809, 0.4716, 0.5578], ["O", 0.3397, 0.8421, 0.5641], ["O", 0.4157, 0.4203, 0.0005], ["O", 0.2482, 0.0714, 0.8055], ["O", 0.9298, 0.4052, 0.9823], ["Si", 0.3129, 0.5866, 0.8335], ["Si", 0.8433, 0.9595, 0.8577], ["Si", 0.8848, 0.7926, 0.5069], ["O", 0.3065, 0.5251, 0.9368], ["Hf", 0.8522, 0.2024, 0.8908], ["O", 0.8749, 0.5287, 0.8727], ["O", 0.6568, 0.1636, 0.6511], ["O", 0.8231, 0.5743, 0.945], ["Hf", 0.842, 0.7344, 0.9186], ["O", 0.1411, 0.5893, 0.6507], ["Hf", 0.5677, 0.9932, 0.8623], ["O", 0.8579, 0.3427, 0.4637], ["O", 0.9686, 0.1492, 0.9396], ["O", 0.0567, 0.3177, 0.5318], ["O", 0.4989, 0.4347, 0.811], ["O", 0.6715, 0.5795, 0.5472], ["O", 0.5718, 0.4936, 0.4848], ["O", 0.966, 0.1356, 0.5014], ["O", 0.7605, 0.7481, 0.4935], ["O", 0.3009, 0.973, 0.6257], ["O", 0.194, 0.6204, 0.8521], ["Hf", 0.5447, 0.7051, 0.6595], ["O", 0.0699, 0.1167, 0.5819], ["O", 0.4783, 0.8241, 0.6266], ["O", 0.2678, 0.7645, 0.6357], ["O", 0.9245, 0.8571, 0.4646], ["O", 0.1739, 0.2286, 0.4731], ["Si", 0.8122, 0.7192, 0.6276], ["O", 0.6456, 0.4641, 0.955], ["O", 0.5293, 0.4768, 0.8877], ["O", 0.542, 0.1008, 0.9062], ["O", 0.6764, 0.2831, 0.8947], ["Si", 0.4534, 0.4056, 0.8551], ["Hf", 0.3281, 0.9179, 0.9177], ["O", 0.4864, 0.2806, 0.6791], ["O", 0.9155, 0.7428, 0.6566], ["O", 0.3635, 0.4692, 0.7094], ["Hf", 0.7179, 0.47, 0.9012], ["Hf", 0.1426, 0.328, 0.8544], ["O", 0.3232, 0.5894, 0.5965], ["O", 0.4748, 0.6906, 0.7107], ["O", 0.3816, 0.0124, 0.8639], ["Hf", 0.9398, 0.2624, 0.7907], ["O", 0.6204, 0.1455, 0.7233], ["Hf", 0.2015, 0.3866, 0.4979], ["Si", 0.082, 0.4646, 0.6407], ["O", 0.9936, 0.2541, 0.8562], ["O", 0.2949, 0.1942, 0.6348], ["O", 0.0186, 0.1219, 0.7572], ["Si", 0.2085, 0.6549, 0.6171], ["Hf", 0.3261, 0.3382, 0.6754], ["Hf", 0.0054, 0.9947, 0.7128], ["O", 0.3271, 0.3952, 0.4556], ["O", 0.995, 0.866, 0.9465], ["O", 0.9638, 0.8388, 0.7271], ["O", 0.2086, 0.0181, 0.9517], ["O", 0.7059, 0.0027, 0.5625], ["O", 0.8011, 0.1542, 0.7674], ["Hf", 0.3639, 0.2242, 0.5823], ["O", 0.8735, 0.4656, 0.5414], ["Hf", 0.5388, 0.7128, 0.8883], ["Si", 0.8134, 0.9315, 0.5783], ["O", 0.1799, 0.9825, 0.8789], ["Hf", 0.0564, 0.0049, 0.9231], ["O", 0.2962, 0.0902, 0.5495], ["O", 0.6669, 0.1356, 0.9753], ["Hf", 0.136, 0.1538, 0.5302], ["Si", 0.2598, 0.0699, 0.8528], ["Si", 0.7025, 0.1823, 0.8001], ["Si", 0.5504, 0.554, 0.5266], ["Hf", 0.7519, 0.2639, 0.6155], ["O", 0.3204, 0.4457, 0.8494], ["Hf", 0.4701, 0.4787, 0.9504], ["O", 0.4904, 0.2962, 0.9421], ["O", 0.5038, 0.658, 0.9454], ["O", 0.5168, 0.5658, 0.6304], ["O", 0.7347, 0.7777, 0.7487], ["O", 0.6093, 0.0953, 0.8159], ["Hf", 0.6219, 0.1154, 0.533], ["Si", 0.4314, 0.4998, 0.6013], ["Hf", 0.3203, 0.9515, 0.5138], ["O", 0.8966, 0.9969, 0.608], ["Si", 0.5448, 0.1596, 0.6835], ["O", 0.0583, 0.4866, 0.4843], ["Si", 0.3506, 0.855, 0.6132], ["O", 0.328, 0.5938, 0.7864], ["O", 0.4623, 0.6594, 0.5219], ["O", 0.8869, 0.8902, 0.5404], ["O", 0.2541, 0.7735, 0.9163], ["O", 0.1604, 0.0049, 0.4975], ["Hf", 0.8978, 0.2873, 0.5186], ["O", 0.9483, 0.0339, 0.8744], ["O", 0.7389, 0.0281, 0.8789], ["O", 0.9215, 0.4286, 0.8029], ["O", 0.8589, 0.3587, 0.9125], ["O", 0.7136, 0.4771, 0.8278], ["O", 0.3697, 0.9252, 0.4556], ["O", 0.3842, 0.381, 0.6164], ["O", 0.0079, 0.6591, 0.9143], ["O", 0.2179, 0.5398, 0.5249], ["O", 0.1219, 0.2906, 0.7943], ["O", 0.6152, 0.8275, 0.8396], ["O", 0.6478, 0.1419, 0.472], ["Hf", 0.182, 0.6237, 0.9119], ["O", 0.4676, 0.2748, 0.866], ["O", 0.8453, 0.6483, 0.8062], ["O", 0.8024, 0.2203, 0.8324], ["Hf", 0.8534, 0.7168, 0.7125], ["O", 0.6533, 0.3024, 0.7832], ["O", 0.2337, 0.1979, 0.8694], ["Hf", 0.04, 0.5554, 0.5425], ["O", 0.0652, 0.057, 0.6577], ["O", 0.9673, 0.4461, 0.6652], ["Hf", 0.2802, 0.0671, 0.6729], ["O", 0.9016, 0.3212, 0.7319], ["O", 0.448, 0.0621, 0.6809], ["O", 0.7244, 0.4196, 0.5987], ["O", 0.1456, 0.6834, 0.5752], ["Hf", 0.1847, 0.1517, 0.7601], ["O", 0.4182, 0.6522, 0.854], ["O", 0.0566, 0.4742, 0.5939], ["O", 0.6962, 0.6519, 0.8908], ["O", 0.271, 0.2152, 0.7142], ["O", 0.8489, 0.8244, 0.8681], ["Hf", 0.4444, 0.5619, 0.7454], ["O", 0.8622, 0.0588, 0.6939]]}, "structure_after_r2scan": {"lattice_angstrom": [[11.81, 0.0, 0.0], [0.0, 11.81, 0.0], [0.0, 0.0, 33.689]], "sites_fractional": [["In", 0.007, 0.0083, 0.4596], ["In", 0.2542, 0.253, 0.4231], ["In", 0.9596, 0.4633, 0.4365], ["In", 0.2686, 0.7907, 0.435], ["In", 0.5128, 0.0196, 0.4485], ["In", 0.736, 0.2378, 0.4333], ["In", 0.4689, 0.4776, 0.4392], ["In", 0.769, 0.7716, 0.435], ["P", 0.1108, 0.3773, 0.3893], ["P", 0.3904, 0.121, 0.3934], ["P", 0.1148, 0.8924, 0.3982], ["P", 0.3731, 0.6319, 0.3978], ["P", 0.6154, 0.3764, 0.3946], ["P", 0.882, 0.1137, 0.3996], ["P", 0.6238, 0.8869, 0.3988], ["P", 0.8724, 0.6211, 0.3953], ["In", 0.9912, 0.2401, 0.3501], ["In", 0.2492, 0.999, 0.3516], ["In", 0.005, 0.7534, 0.3526], ["In", 0.2491, 0.5048, 0.351], ["In", 0.5016, 0.2512, 0.3485], ["In", 0.7536, 0.0021, 0.3519], ["In", 0.5032, 0.7531, 0.3525], ["In", 0.7461, 0.4987, 0.3504], ["P", 0.125, 0.125, 0.3067], ["P", 0.375, 0.375, 0.3067], ["P", 0.125, 0.625, 0.3067], ["P", 0.375, 0.875, 0.3067], ["P", 0.625, 0.125, 0.3067], ["P", 0.875, 0.375, 0.3067], ["P", 0.625, 0.625, 0.3067], ["P", 0.875, 0.875, 0.3067], ["In", 0.0, 0.0, 0.2629], ["In", 0.25, 0.25, 0.2629], ["In", 0.0, 0.5, 0.2629], ["In", 0.25, 0.75, 0.2629], ["In", 0.5, 0.0, 0.2629], ["In", 0.75, 0.25, 0.2629], ["In", 0.5, 0.5, 0.2629], ["In", 0.75, 0.75, 0.2629], ["P", 0.125, 0.375, 0.2191], ["P", 0.375, 0.125, 0.2191], ["P", 0.125, 0.875, 0.2191], ["P", 0.375, 0.625, 0.2191], ["P", 0.625, 0.375, 0.2191], ["P", 0.875, 0.125, 0.2191], ["P", 0.625, 0.875, 0.2191], ["P", 0.875, 0.625, 0.2191], ["In", 0.0, 0.25, 0.1753], ["In", 0.25, 0.0, 0.1753], ["In", 0.0, 0.75, 0.1753], ["In", 0.25, 0.5, 0.1753], ["In", 0.5, 0.25, 0.1753], ["In", 0.75, 0.0, 0.1753], ["In", 0.5, 0.75, 0.1753], ["In", 0.75, 0.5, 0.1753], ["P", 0.125, 0.125, 0.1315], ["P", 0.375, 0.375, 0.1315], ["P", 0.125, 0.625, 0.1315], ["P", 0.375, 0.875, 0.1315], ["P", 0.625, 0.125, 0.1315], ["P", 0.875, 0.375, 0.1315], ["P", 0.625, 0.625, 0.1315], ["P", 0.875, 0.875, 0.1315], ["In", 0.9997, 0.9987, 0.0868], ["In", 0.2532, 0.2494, 0.0874], ["In", 0.0006, 0.4991, 0.0846], ["In", 0.248, 0.7525, 0.0895], ["In", 0.503, 0.9975, 0.0869], ["In", 0.7577, 0.2406, 0.0876], ["In", 0.498, 0.5001, 0.0853], ["In", 0.7512, 0.7497, 0.0862], ["P", 0.119, 0.3554, 0.042], ["P", 0.3898, 0.1355, 0.0436], ["P", 0.1243, 0.8683, 0.0433], ["P", 0.3647, 0.6307, 0.0447], ["P", 0.6356, 0.3713, 0.0468], ["P", 0.8628, 0.1003, 0.0407], ["P", 0.6172, 0.8657, 0.0412], ["P", 0.8833, 0.638, 0.0403], ["In", 0.9681, 0.2427, 0.9998], ["In", 0.2661, 0.9947, 0.0105], ["In", 0.0225, 0.7442, 0.99], ["In", 0.2414, 0.4941, 0.0037], ["In", 0.5359, 0.2386, 0.9981], ["In", 0.7253, 0.9826, 0.9897], ["In", 0.473, 0.7619, 0.9976], ["In", 0.7629, 0.4905, 0.0032], ["O", 0.2563, 0.2953, 0.5457], ["Si", 0.6186, 0.4379, 0.7946], ["O", 0.3792, 0.8981, 0.9758], ["Hf", 0.9615, 0.4906, 0.9347], ["O", 0.485, 0.8714, 0.9044], ["O", 0.8418, 0.5479, 0.72], ["O", 0.1035, 0.5786, 0.9727], ["O", 0.7496, 0.8209, 0.6038], ["O", 0.756, 0.2258, 0.5551], ["O", 0.1745, 0.0146, 0.7233], ["O", 0.8164, 0.9529, 0.8125], ["O", 0.7651, 0.3476, 0.6773], ["O", 0.5153, 0.1979, 0.573], ["O", 0.8274, 0.614, 0.5998], ["Si", 0.864, 0.425, 0.7001], ["O", 0.4776, 0.0249, 0.5117], ["Hf", 0.7471, 0.7993, 0.8063], ["Hf", 0.7705, 0.1915, 0.7095], ["O", 0.0941, 0.4462, 0.8995], ["O", 0.7645, 0.838, 0.9543], ["O", 0.7053, 0.6951, 0.6652], ["Hf", 0.2947, 0.6773, 0.5385], ["O", 0.2471, 0.7805, 0.4969], ["O", 0.9597, 0.6864, 0.521], ["Si", 0.973, 0.0933, 0.621], ["O", 0.1582, 0.3728, 0.6602], ["Si", 0.5384, 0.2425, 0.9021], ["Si", 0.7668, 0.5169, 0.5724], ["O", 0.8939, 0.2065, 0.6299], ["O", 0.6029, 0.5103, 0.7552], ["Si", 0.8422, 0.532, 0.8275], ["O", 0.4745, 0.4707, 0.5621], ["O", 0.3315, 0.8387, 0.5662], ["O", 0.408, 0.4187, 0.0005], ["O", 0.2387, 0.0744, 0.8071], ["O", 0.9189, 0.4056, 0.9853], ["Si", 0.2949, 0.5951, 0.8342], ["Si", 0.8344, 0.9623, 0.8603], ["Si", 0.8767, 0.7881, 0.5081], ["O", 0.298, 0.5302, 0.9372], ["Hf", 0.8457, 0.2079, 0.8931], ["O", 0.8657, 0.5442, 0.8749], ["O", 0.6505, 0.1622, 0.654], ["O", 0.8113, 0.5718, 0.9465], ["Hf", 0.826, 0.7291, 0.9177], ["O", 0.1328, 0.5879, 0.6521], ["Hf", 0.5593, 0.9942, 0.864], ["O", 0.8517, 0.3405, 0.4658], ["O", 0.9629, 0.1617, 0.9416], ["O", 0.048, 0.3168, 0.5331], ["O", 0.4883, 0.4549, 0.8115], ["O", 0.6636, 0.5784, 0.5492], ["O", 0.5631, 0.479, 0.4889], ["O", 0.9574, 0.1329, 0.5033], ["O", 0.7533, 0.7427, 0.4941], ["O", 0.3064, 0.973, 0.629], ["O", 0.177, 0.6267, 0.8541], ["Hf", 0.5361, 0.6958, 0.663], ["O", 0.055, 0.1188, 0.5839], ["O", 0.466, 0.8099, 0.6295], ["O", 0.2486, 0.769, 0.6367], ["O", 0.9168, 0.8553, 0.4665], ["O", 0.1667, 0.2248, 0.4749], ["Si", 0.8018, 0.7187, 0.6295], ["O", 0.6344, 0.4662, 0.9562], ["O", 0.5156, 0.4857, 0.8882], ["O", 0.5327, 0.1091, 0.9056], ["O", 0.6665, 0.2913, 0.8948], ["Si", 0.4409, 0.4171, 0.8549], ["Hf", 0.3186, 0.9212, 0.9194], ["O", 0.4763, 0.2808, 0.678], ["O", 0.9052, 0.7458, 0.6584], ["O", 0.3548, 0.4619, 0.7149], ["Hf", 0.7095, 0.4724, 0.9027], ["Hf", 0.1324, 0.3321, 0.8556], ["O", 0.3165, 0.5935, 0.5993], ["O", 0.4664, 0.6853, 0.7143], ["O", 0.3736, 0.0164, 0.8657], ["Hf", 0.9307, 0.2655, 0.7924], ["O", 0.6128, 0.1601, 0.7263], ["Hf", 0.1959, 0.3835, 0.4996], ["Si", 0.0726, 0.4635, 0.6427], ["O", 0.9853, 0.2568, 0.8585], ["O", 0.2836, 0.1909, 0.6383], ["O", 0.0078, 0.1235, 0.759], ["Si", 0.1971, 0.6552, 0.6182], ["Hf", 0.3149, 0.3374, 0.678], ["Hf", 0.9959, 0.9927, 0.7146], ["O", 0.3228, 0.3916, 0.4581], ["O", 0.0006, 0.8896, 0.9526], ["O", 0.9568, 0.8366, 0.73], ["O", 0.2089, 0.0307, 0.9526], ["O", 0.6915, 0.9972, 0.5623], ["O", 0.7898, 0.1658, 0.769], ["Hf", 0.3526, 0.2191, 0.5852], ["O", 0.8662, 0.4635, 0.5436], ["Hf", 0.5253, 0.7151, 0.8886], ["Si", 0.799, 0.9279, 0.5791], ["O", 0.1727, 0.986, 0.8803], ["Hf", 0.0532, 0.0191, 0.925], ["O", 0.2848, 0.0851, 0.5531], ["O", 0.6656, 0.1386, 0.9756], ["Hf", 0.1268, 0.1513, 0.5322], ["Si", 0.2521, 0.0737, 0.8543], ["Si", 0.6927, 0.1846, 0.8028], ["Si", 0.5427, 0.5479, 0.5291], ["Hf", 0.7417, 0.2639, 0.6173], ["O", 0.3068, 0.4532, 0.8496], ["Hf", 0.4605, 0.4823, 0.951], ["O", 0.4795, 0.301, 0.9407], ["O", 0.4943, 0.6617, 0.9461], ["O", 0.5032, 0.5542, 0.6365], ["O", 0.7253, 0.7838, 0.7496], ["O", 0.6021, 0.0933, 0.8175], ["Hf", 0.6117, 0.1167, 0.5348], ["Si", 0.419, 0.4975, 0.6046], ["Hf", 0.3116, 0.9495, 0.5157], ["O", 0.8789, 0.999, 0.6083], ["Si", 0.5385, 0.1637, 0.686], ["O", 0.0547, 0.4851, 0.4857], ["Si", 0.3417, 0.851, 0.6151], ["O", 0.3118, 0.601, 0.7874], ["O", 0.4547, 0.6525, 0.5226], ["O", 0.8756, 0.883, 0.5427], ["O", 0.2418, 0.777, 0.9205], ["O", 0.152, 0.0019, 0.4996], ["Hf", 0.8895, 0.284, 0.5202], ["O", 0.9373, 0.0382, 0.8776], ["O", 0.7278, 0.0247, 0.8824], ["O", 0.9117, 0.4314, 0.8067], ["O", 0.8516, 0.3651, 0.9134], ["O", 0.705, 0.4848, 0.8297], ["O", 0.3638, 0.9245, 0.4577], ["O", 0.3643, 0.3801, 0.6181], ["O", 0.9956, 0.6719, 0.9225], ["O", 0.2138, 0.5344, 0.5277], ["O", 0.1121, 0.2923, 0.7962], ["O", 0.6059, 0.8267, 0.8406], ["O", 0.641, 0.1432, 0.4744], ["Hf", 0.1729, 0.6265, 0.9141], ["O", 0.459, 0.2855, 0.864], ["O", 0.8369, 0.6543, 0.8068], ["O", 0.7948, 0.2174, 0.835], ["Hf", 0.8445, 0.7182, 0.7143], ["O", 0.6348, 0.3048, 0.7911], ["O", 0.2241, 0.202, 0.8711], ["Hf", 0.0329, 0.5514, 0.5439], ["O", 0.048, 0.0491, 0.659], ["O", 0.9554, 0.4502, 0.6661], ["Hf", 0.2795, 0.065, 0.6765], ["O", 0.8942, 0.3249, 0.7335], ["O", 0.445, 0.0625, 0.6861], ["O", 0.717, 0.4198, 0.6007], ["O", 0.136, 0.6797, 0.5759], ["Hf", 0.1739, 0.1522, 0.7617], ["O", 0.3987, 0.6609, 0.8557], ["O", 0.0509, 0.4695, 0.5956], ["O", 0.6817, 0.653, 0.8926], ["O", 0.2664, 0.2145, 0.7173], ["O", 0.842, 0.8265, 0.8691], ["Hf", 0.4348, 0.5584, 0.7495], ["O", 0.8489, 0.0525, 0.699]]}, "definitions": "The barrier for holes is the channel's valence edge less the insulator's, and that for electrons is the insulator's conduction edge less the channel's. By our own rule, the glass's valence edge passes over one filled level for every 20 anions, which in oxides usually puts it 0.2 to 0.7 eV under the highest, and with nitrogen can put it further. Its conduction edge passes over up to as many empty levels that are spread over fewer than ten atoms.", "run_times": ["r²SCAN and HSE06 on the channel's crystal in our DFT code (8 atoms): 28 s on 16 vCPUs (AMD EPYC).", "melt, quench and vibrations of the glass with PET-MAD, 6 runs (105 atoms): 1,187 to 1,259 s each on 4 vCPUs (Intel Xeon).", "r²SCAN relaxation of the glass in our DFT code, 6 runs (105 atoms): 178 to 429 s each on 16 vCPUs (AMD EPYC, Intel Xeon).", "levels of the glass in our DFT code, once with HSE06 and twice with dielectric-dependent PBE0, 6 runs (105 atoms): 356 to 573 s each on 16 vCPUs (AMD EPYC, Intel Xeon).", "melt and quench of the insulator on the channel with PET-MAD, 10 runs (250 atoms): 572 to 1,605 s each on 16 vCPUs (AMD EPYC, Intel Xeon).", "r²SCAN relaxation of the stack in our DFT code, 10 runs (250 atoms): 247 to 760 s each on 16 vCPUs (AMD EPYC, Intel Xeon)."]}